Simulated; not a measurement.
{"formula": "Sr2PtSnO6", "space_group": "P2_1/c", "property": "phonon spectrum", "method": {"name": "harmonic phonons by finite displacements in r²SCAN", "program": "The DFT code for the forces and phonopy 4.13 for the interpolation, with our own scripts for the force constants and sums", "known_error": "In our tests of r²SCAN on insulators without moments, the highest optical frequency at Γ, without any longitudinal shift, was typically 1.3% from the measured one (91 crystals) and the entropy at 298 K 1.2% (62), with nine in ten within about 6 and 4%, but one soft polar mode was 30% too low."}, "notes": ["The force constants are from frozen waves at 8 distinct wavevectors, on a superlattice that is at least 11 Å across.", "The LO–TO splitting is from Born charges and ε∞ found by perturbation theory with r²SCAN.", "The sums over the modes are given whether or not the crystal survives to each temperature, and leave out anharmonicity and thermal expansion.", "An instability between the calculated wavevectors could be missed, as could a weak one to a uniform strain.", "The Debye temperature is that of a Debye spectrum with the same mean frequency, and can lie far from the usual one, which rests on the sound waves.", "The dispersion's lines are in the reciprocal axes of the conventional cell, and run from Γ up to the wave that doubles the primitive cell. A point with * is interpolated, which is least sure for the lowest branches, and can make a real mode imaginary. At ζ = 0 the longitudinal modes have their shift for that direction.", "Wavevectors q are in the reciprocal axes of the conventional cell.", "The values leave out spin–orbit coupling.", "The remaining notes are on the crystal's structure and ground state.", "In our tests on compounds of Rh, Ir, Pd, Pt or Au with oxygen or a halogen, the gap in r²SCAN was typically 30 to 50% narrower than HSE06's, which may itself be too wide."], "structure": {"cell": {"a": 5.677, "b": 5.655, "c": 9.794, "beta": 125.27}, "sites": [["Sr", "4e", 0.2429, 0.0323, 0.7491], ["Pt", "2a", 0, 0, 0], ["Sn", "2d", 0.5, 0, 0.5], ["O", "4e", 0.1748, 0.2162, 0.462], ["O", "4e", 0.2453, 0.7132, 0.4616], ["O", "4e", 0.3209, 0.0115, 0.2483]], "relaxed_in": "r²SCAN", "starting_structure": "a calculated one from the Alexandria database"}, "values": {"has_imaginary_modes": false, "highest_frequency_cm-1": 731, "optical_frequencies_at_gamma_cm-1": [96, 99, 114, 118, 120, 122, 128, 132, 138, 143, 148, 148, 148, 156, 158, 160, 164, 182, 202, 209, 230, 234, 238, 239, 241, 246, 247, 254, 258, 260, 288, 288, 299, 310, 331, 354, 372, 379, 382, 384, 390, 393, 393, 414, 424, 588, 593, 603, 608, 609, 612, 637, 637, 641, 674, 724, 727], "frequencies_at_zone_boundary_cm-1": {"q = (0, 0, 1/2)": [62, 62, 63, 63, 114, 114, 119, 119, 123, 123, 131, 131, 139, 139, 151, 151, 173, 173, 176, 176, 181, 181, 209, 209, 228, 228, 243, 243, 252, 252, 255, 255, 274, 274, 304, 304, 314, 314, 359, 359, 378, 378, 398, 398, 404, 404, 418, 418, 591, 591, 608, 608, 619, 619, 637, 637, 703, 703, 723, 723], "q = (1/2, 0, 0)": [76, 83, 93, 94, 98, 102, 108, 118, 119, 121, 131, 131, 153, 165, 167, 169, 171, 175, 176, 178, 181, 182, 198, 203, 210, 219, 224, 229, 238, 241, 245, 266, 273, 273, 303, 303, 330, 332, 363, 365, 366, 369, 393, 397, 425, 427, 429, 431, 533, 535, 540, 541, 669, 669, 678, 678, 708, 710, 718, 719], "q = (1/2, 1/2, 1/2)": [79, 79, 94, 94, 105, 105, 116, 116, 122, 122, 125, 125, 133, 133, 138, 138, 154, 154, 183, 183, 203, 203, 203, 203, 226, 226, 238, 238, 259, 259, 273, 273, 282, 282, 308, 308, 337, 337, 342, 342, 381, 381, 392, 392, 415, 415, 423, 423, 589, 589, 605, 605, 607, 607, 640, 640, 672, 672, 724, 724], "q = (1/2, 0, 1/2)": [79, 79, 82, 82, 102, 102, 114, 114, 126, 126, 135, 135, 144, 144, 163, 163, 170, 170, 171, 171, 178, 178, 209, 209, 211, 211, 232, 232, 249, 249, 254, 254, 283, 283, 301, 301, 324, 324, 357, 357, 372, 372, 393, 393, 418, 418, 435, 435, 535, 535, 604, 604, 628, 628, 669, 669, 704, 704, 721, 721], "q = (0, 1/2, 0)": [82, 82, 90, 90, 98, 98, 107, 107, 122, 122, 134, 134, 141, 141, 160, 160, 168, 168, 182, 182, 192, 192, 215, 215, 221, 221, 237, 237, 246, 246, 263, 263, 284, 284, 297, 297, 346, 346, 362, 362, 378, 378, 387, 387, 395, 395, 423, 423, 536, 536, 604, 604, 625, 625, 677, 677, 699, 699, 721, 721], "q = (0, 1/2, 1/2)": [83, 83, 90, 90, 98, 98, 104, 104, 119, 119, 134, 134, 163, 163, 171, 171, 177, 177, 182, 182, 184, 184, 204, 204, 221, 221, 234, 234, 235, 235, 259, 259, 290, 290, 312, 312, 330, 330, 362, 362, 369, 369, 398, 398, 407, 407, 415, 415, 536, 536, 538, 538, 674, 674, 678, 678, 706, 706, 718, 718], "q = (1/2, 1/2, 0)": [88, 88, 91, 91, 100, 100, 106, 106, 116, 116, 124, 124, 140, 140, 145, 145, 174, 174, 181, 181, 192, 192, 217, 217, 225, 225, 230, 230, 255, 255, 271, 271, 290, 290, 295, 295, 336, 336, 346, 346, 384, 384, 389, 389, 411, 411, 429, 429, 581, 581, 590, 590, 606, 606, 656, 656, 695, 695, 720, 720]}, "dispersion_cm-1": {"(ζ, 0, 0)": {"ζ = 0": [0, 0, 0, 96, 99, 114, 118, 120, 122, 128, 132, 138, 143, 148, 148, 151, 158, 160, 164, 165, 183, 202, 209, 231, 234, 238, 239, 246, 247, 253, 257, 260, 269, 287, 288, 299, 310, 331, 354, 372, 381, 382, 389, 390, 393, 414, 424, 429, 588, 593, 603, 609, 609, 637, 637, 641, 674, 705, 724, 727], "ζ = 1/4*": [47, 52, 89, 92, 100, 108, 114, 114, 129, 130, 133, 140, 143, 144, 145, 154, 162, 163, 169, 174, 178, 194, 208, 218, 227, 231, 235, 241, 245, 249, 251, 255, 275, 278, 297, 309, 310, 327, 353, 370, 375, 381, 389, 394, 409, 420, 427, 433, 554, 561, 575, 577, 645, 657, 657, 660, 692, 707, 719, 725], "ζ = 1/2": [76, 83, 93, 94, 98, 102, 108, 118, 119, 121, 131, 131, 153, 165, 167, 169, 171, 175, 176, 178, 181, 182, 198, 203, 210, 219, 224, 229, 238, 241, 245, 266, 273, 273, 303, 303, 330, 332, 363, 365, 366, 369, 393, 397, 425, 427, 429, 431, 533, 535, 540, 541, 669, 669, 678, 678, 708, 710, 718, 719]}, "(0, ζ, 0)": {"ζ = 0": [0, 0, 0, 96, 99, 114, 118, 122, 122, 128, 133, 138, 143, 148, 148, 152, 156, 160, 164, 165, 183, 203, 209, 230, 238, 238, 241, 244, 246, 252, 254, 258, 260, 288, 299, 310, 330, 331, 354, 372, 379, 382, 384, 390, 393, 393, 414, 432, 588, 602, 608, 609, 612, 637, 637, 641, 674, 697, 724, 727], "ζ = 1/4*": [44, 45, 77, 100, 100, 102, 114, 117, 120, 130, 135, 138, 139, 145, 146, 150, 158, 164, 170, 180, 180, 197, 221, 229, 230, 233, 236, 245, 246, 247, 259, 260, 265, 288, 293, 308, 335, 344, 356, 366, 378, 379, 386, 387, 393, 395, 417, 429, 562, 568, 602, 603, 608, 636, 663, 668, 682, 700, 722, 727], "ζ = 1/2": [82, 82, 90, 90, 98, 98, 107, 107, 122, 122, 134, 134, 141, 141, 160, 160, 168, 168, 182, 182, 192, 192, 215, 215, 221, 221, 237, 237, 246, 246, 263, 263, 284, 284, 297, 297, 346, 346, 362, 362, 378, 378, 387, 387, 395, 395, 423, 423, 536, 536, 604, 604, 625, 625, 677, 677, 699, 699, 721, 721]}, "(0, 0, ζ)": {"ζ = 0": [0, 0, 0, 96, 99, 114, 118, 120, 123, 128, 132, 138, 143, 148, 148, 156, 158, 160, 163, 164, 183, 202, 209, 231, 234, 239, 239, 246, 247, 254, 254, 260, 275, 287, 288, 299, 310, 331, 354, 372, 382, 383, 390, 393, 393, 414, 414, 424, 588, 593, 603, 609, 612, 637, 637, 641, 674, 704, 724, 727], "ζ = 1/4*": [31, 33, 62, 86, 88, 116, 119, 121, 122, 126, 132, 136, 145, 147, 154, 154, 159, 164, 167, 171, 180, 196, 204, 223, 233, 236, 241, 244, 247, 251, 256, 258, 271, 283, 296, 302, 309, 325, 354, 372, 374, 382, 395, 396, 396, 411, 415, 422, 589, 593, 604, 611, 611, 633, 637, 638, 686, 706, 723, 726], "ζ = 1/2": [62, 62, 63, 63, 114, 114, 119, 119, 123, 123, 131, 131, 139, 139, 151, 151, 173, 173, 176, 176, 181, 181, 209, 209, 228, 228, 243, 243, 252, 252, 255, 255, 274, 274, 304, 304, 314, 314, 359, 359, 378, 378, 398, 398, 404, 404, 418, 418, 591, 591, 608, 608, 619, 619, 637, 637, 703, 703, 723, 723]}}, "density_of_states": {"bin_width_cm-1": 40, "percent_of_modes": [0, 3, 11, 12, 10, 10, 8, 6, 5, 8, 6, 0, 0, 2, 4, 3, 4, 3, 3]}, "mean_frequency_cm-1": 312, "mean_frequency_by_element_cm-1": {"Sr": 142, "Pt": 194, "Sn": 215, "O": 405}, "debye_temperature_of_the_mean_frequency_K": 599, "widest_gap_cm-1": 96, "branch_groups": [{"branches": 48, "range_cm-1": [0, 437], "kinetic_energy_percent": {"O": 51, "Sr": 25, "Sn": 12, "Pt": 12}}, {"branches": 12, "range_cm-1": [533, 731], "kinetic_energy_percent": {"O": 96}}], "zero_point_energy_meV_per_atom": 58.1, "vibrational_free_energy_meV_per_atom": {"50 K": 58, "100 K": 56, "200 K": 45, "298 K": 26, "600 K": -71, "1000 K": -256}, "vibrational_entropy_J_per_K_mol_atoms": {"50 K": 1.5, "100 K": 5.9, "200 K": 15.1, "298 K": 22.5, "600 K": 37.9, "1000 K": 50.2}, "isochoric_heat_capacity_J_per_K_mol_atoms": {"50 K": 3.6, "100 K": 9.6, "200 K": 16.7, "298 K": 20.1, "600 K": 23.5, "1000 K": 24.4}, "isochoric_specific_heat_at_298_K_J_per_g_K": 0.344, "mean_on_site_force_constant_N_per_m": {"Sr": 125, "Pt": 591, "Sn": 399, "O": 187}, "rms_displacement_along_one_axis_at_298_K_Å": {"Sr": 0.08, "Pt": 0.05, "Sn": 0.055, "O": 0.089}, "rms_displacement_along_one_axis_at_0_K_Å": {"Sr": 0.04, "Pt": 0.024, "Sn": 0.029, "O": 0.059}, "rms_displacement_by_axis_at_298_K_Å": {"Sr": {"a": 0.08, "b": 0.083, "c": 0.08}, "Pt": {"a": 0.05, "b": 0.05, "c": 0.05}, "Sn": {"a": 0.056, "b": 0.055, "c": 0.057}, "O": {"a": 0.084, "b": 0.094, "c": 0.088}}}, "ground_state": {"method": "r²SCAN", "program": "dft", "energy_above_hull_meV_per_atom": 31, "magnetic_order": "none"}, "notes_on_the_results": {"notes": ["The optical frequencies at Γ are without the shift of the longitudinal modes, which takes none above the highest.", "The zone's boundary is listed only where a wave doubles the cell. The softest mode there has 34% of its kinetic energy on Sr, 30% on Pt, 20% on Sn and 15% on O, and moves the atoms mostly along a."]}, "run_times": {"this_property": ["r²SCAN single point, 145 runs: from 15 s (20 atoms, 128 k-points) to 66 s (40 atoms, 64 k-points) on 16 vCPUs, summing to 79 min.", "r²SCAN DFPT permittivity and Born charges with their ground state (20 atoms, 96 k-points, further k-points of its own for the field's response): 89 s on 16 vCPUs (AMD EPYC).", "phonopy, phonon spectrum and thermal properties from given force constants (20 atoms): 6 s on 4 vCPUs (AMD EPYC).", "phonopy, phonon density of states from given force constants (20 atoms): 3 s on 4 vCPUs (AMD EPYC).", "phonopy, phonon dispersion from given force constants (20 atoms): 2 s on 4 vCPUs (AMD EPYC).", "Together these used 21 vCPU-hours."]}}